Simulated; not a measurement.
{"formula": "MgGaSn2", "space_group": "P4/mmm", "property": "electric field gradients and quadrupole couplings", "method": {"name": "r²SCAN", "program": "dft", "known_error": "In our tests on 74 crystals, 83 quadrupole couplings of various elements lay typically 10% from the measured ones, and within 25% four times in five, though small ones can be far off."}, "notes": ["Spin–orbit coupling is left out, which can move the gradients at and beside Sn. In our tests it moved some heavy elements' by next to nothing, and Bi's in Bi₂Se₃ by over half.", "The remaining notes are on the crystal's structure and ground state.", "r²SCAN puts grey tin, the reference for Sn, about 0.1 eV per atom too far below white tin, the metal (against the real difference in Mehl et al., arXiv:2010.07168). So a metal's formation energy can be about 0.1 eV too high for each Sn atom, as our fit to measured intermetallics also finds, with a wide scatter. That changes its energy above the hull only where elemental Sn is a competing phase."], "caution": "Some of these results are doubtful; see the notes after them.", "values": {"sites": null}, "structure": {"cell": {"a": 4.642, "c": 4.286}, "sites": [["Mg", "1a", 0, 0, 0], ["Ga", "1c", 0.5, 0.5, 0], ["Sn", "2e", 0, 0.5, 0.5]], "relaxed_in": "r²SCAN", "starting_structure": "a calculated one from the Alexandria database"}, "ground_state": {"method": "r²SCAN", "program": "dft", "energy_above_hull_meV_per_atom": 174, "magnetic_order": "none"}, "notes_on_the_results": {"notes": ["The gradients are for atoms at rest. Vzz is the tensor's principal value of largest size, in 10²¹ V/m², and η its asymmetry. C_Q is the size of eQVzz/h, for ⁶⁹Ga, which has spin 3/2 and Q = +171 mb (Stone, IAEA, INDC(NDS)-0833, 2021). None is given as a value, since a gradient at Ga didn't settle.", "The gradient at Ga didn't settle, since its Vzz of about −0.06 changes by 0.04 on a coarser mesh of k-points.", "Vzz at other sites: Mg −0.29, Sn +8.88.", "At another element's site that isn't called unsure, a coarser mesh of k-points may change the gradient by up to a quarter, or by 0.04 × 10²¹ V/m² where it is small."]}, "run_times": {"this_property": ["r²SCAN single point with electric field gradients (4 atoms, 10,404 k-points): 13 s on 16 vCPUs (AMD EPYC).", "r²SCAN single point with electric field gradients (4 atoms, 4,312 k-points): 24 s on 4 vCPUs (AMD EPYC).", "Together these used 5.1 vCPU-minutes."]}}